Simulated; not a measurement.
{"formula": "Ru2Si3", "space_group": "P-4c2", "property": "electronic permittivity and Born charges", "method": {"name": "HSE06 perturbation theory, with the ions held, on the structure from r²SCAN", "program": "dft", "known_error": "In our tests of HSE06 on 19 crystals without moments, the electronic permittivity was typically 2% from the measured one, and at worst 35% too low."}, "notes": ["The indices and the reflectance, at normal incidence, hold well below the gap and above the vibrations, and the polarisability is by Clausius and Mossotti's relation. A single permittivity is a mean over directions, and the single index and the reflectance follow from the mean electronic permittivity. The principal indices are listed lowest first, and the birefringence is their spread.", "Tensors have x along a and y in the plane of a and b, and a Born tensor is that of the atom at its site's listed position, with a row for each direction of the field. An element's sites are numbered in the structure's order.", "The structure's stability wasn't tested in HSE06.", "The remaining notes are on the crystal's structure and ground state.", "A real form can lie above another if it is made at high pressure or temperature. DFT can also misrank two forms, as r²SCAN puts rutile above anatase, and hcp Co above bcc.", "In an intermetallic compound, boride, carbide or silicide of a transition metal, the gap in r²SCAN can be too wide as well as too narrow."], "caution": "Some of these results are doubtful; see the notes after them.", "structure": {"cell": {"a": 5.568, "c": 8.861}, "sites": [["Ru", "2a", 0, 0, 0.25], ["Ru", "2d", 0.5, 0.5, 0], ["Ru", "4i", 0, 0.5, 0.1275], ["Si", "4e", 0.3286, 0.3286, 0.25], ["Si", "8j", 0.1443, 0.2963, 0.907]], "relaxed_in": "r²SCAN", "starting_structure": "a calculated one from the Materials Project"}, "values": {"electronic_permittivity": 17.9, "refractive_index": 4.23, "principal_refractive_indices": [4.127, 4.127, 4.417], "birefringence": 0.29, "reflectance_below_the_gap": 0.381, "electronic_polarisability_Å3_per_formula_unit": 13.9, "electronic_permittivity_tensor": [[17.0, 0, 0], [0, 17.0, 0], [0, 0, 19.5]], "born_charges_e": [{"site": "Ru1", "mean": -5.52, "tensor": [[-5.65, -0.91, 0], [-0.91, -5.65, 0], [0, 0, -5.25]]}, {"site": "Ru2", "mean": -6.8, "tensor": [[-6.21, 0.19, 0], [-0.19, -6.21, 0], [0, 0, -8.0]]}, {"site": "Ru3", "mean": -6.26, "tensor": [[-5.83, -0.55, 0], [-0.2, -6.14, 0], [0, 0, -6.81]]}, {"site": "Si1", "mean": 3.99, "tensor": [[3.93, 0.23, 0.37], [0.23, 3.93, -0.37], [0.32, -0.32, 4.13]]}, {"site": "Si2", "mean": 4.21, "tensor": [[4.07, -0.42, 0.35], [-0.09, 3.92, 0.32], [0.17, 0.57, 4.65]]}]}, "ground_state": {"method": "r²SCAN", "program": "dft", "energy_above_hull_meV_per_atom": 27, "magnetic_order": "none"}, "notes_on_the_results": {"notes": ["The DFT code puts the error of ε∞ from its k-points at 0.25, or 1.4% of its mean, which is within the 5% that we allow.", "Where the gap without exact exchange is narrow or closed, as it is here, HSE06's electronic permittivity can be far off.", "The remaining notes are on the crystal's structure and ground state.", "The crystal lies 27 meV per atom above another structure of this formula, one from the Materials Project in space group Pbcn."]}, "run_times": {"this_property": ["HSE06 single point (20 atoms, 36 k-points): 26 s on 16 vCPUs (AMD EPYC).", "HSE06 DFPT permittivity and Born charges with their ground state (20 atoms, 36 k-points, 800-point k-mesh for the field's response in a reduced basis, 18-point k-mesh for the exact exchange in that response): 29 min on 32 vCPUs (AMD EPYC).", "Together these used 15 vCPU-hours."]}}